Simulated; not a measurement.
{"formula": "FeGe4P4", "space_group": "P1", "property": "piezoelectric response", "method": {"name": "r²SCAN, from the Berry phases and stresses of strained cells, the Born charges and the vibrations at Γ, at 0 K", "program": "dft", "known_error": "In our tests of r²SCAN on three crystals like wurtzite, d₃₃ was 2 to 20% from the measured one, and a soft crystal's coefficients, or those whose electrons' and atoms' parts largely cancel, can be much further off."}, "notes": ["The coefficients are the independent ones of one domain, in Voigt's notation, with x along a and y in the plane of a and b. e is for a held strain, and d for a free crystal. Both change sign in the inverted crystal.", "The remaining notes are on the crystal's structure and ground state.", "r²SCAN puts the magnetic metals Cr, Fe and Co too low in energy beside many of their compounds, so one that has been made can seem unstable, most of all where that element is among its competing phases."], "caution": "Some of these results are doubtful; see the notes after them.", "values": {"largest_longitudinal_e_C_per_m2": 0.27, "largest_longitudinal_d_pC_per_N": 1.6, "largest_shear_d_pC_per_N": 2.7, "size_of_hydrostatic_d_pC_per_N": 1.5, "largest_longitudinal_g_mV_m_per_N": 8.7, "largest_thickness_coupling_k2_percent": 0.2, "largest_shear_thickness_coupling_k2_percent": 0.2, "largest_clamped_film_e31f_C_per_m2": 0.24, "largest_harvesting_figure_GPa": 0.31, "e_C_per_m2": {"e11": 0.26, "e12": 0.09, "e13": -0.04, "e14": 0.05, "e15": 0.03, "e16": -0.03, "e21": 0.02, "e22": 0.21, "e23": 0.08, "e24": 0.02, "e25": 0.05, "e26": 0.07, "e31": 0.03, "e32": -0.02, "e33": 0.15, "e34": 0.05, "e35": -0.09, "e36": 0.07}, "d_pC_per_N": {"d11": 1.6, "d12": 0.1, "d13": -0.7, "d14": 0.5, "d15": 0.3, "d16": -0.4, "d21": -0.3, "d22": 1.1, "d23": 0.2, "d24": -0.1, "d25": 0.6, "d26": 0.7, "d31": 0.0, "d32": -0.4, "d33": 0.9, "d34": 1.1, "d35": -1.1, "d36": 0.8}}, "structure": {"cell": {"a": 5.015, "b": 5.696, "c": 6.232, "alpha": 85.43, "beta": 68.57, "gamma": 70.45}, "sites": [["Fe", "1a", 0, 0, 0], ["Ge", "1a", 0.2385, 0.3273, 0.4275], ["Ge", "1a", 0.3456, 0.5839, 0.8851], ["Ge", "1a", 0.6757, 0.7654, 0.2153], ["Ge", "1a", 0.8419, 0.963, 0.6921], ["P", "1a", 0.1503, 1.0018, 0.3008], ["P", "1a", 0.3185, 0.2039, 0.7722], ["P", "1a", 0.6429, 0.3807, 0.1135], ["P", "1a", 0.761, 0.6288, 0.5624]], "relaxed_in": "r²SCAN", "starting_structure": "a calculated one from the Alexandria database"}, "ground_state": {"method": "r²SCAN", "program": "dft", "energy_above_hull_meV_per_atom": 72, "magnetic_order": "none"}, "notes_on_the_results": {"notes": ["Elastic constants, with the atoms free and no field: C₁₁ = 195, C₁₂ = 50.7, C₁₃ = 66.4, C₂₂ = 218, C₂₃ = 38.9, C₃₃ = 206, C₄₄ = 83.8, C₅₅ = 103 and C₆₆ = 100 GPa, among others.", "The longitudinal e is largest in size along (x, y, z) = (0.46, 0.84, 0.28), at +0.27 C/m². Of that, +0.69 comes from the electrons with the atoms held, and −0.42 from the atoms' shifts.", "A plate's most nearly longitudinal thickness vibration has a coupling k² of up to 0.2%, with the plate's normal along (x, y, z) = (0.99, −0.10, 0.03). Along it, the static permittivity with the cell held is 20.9, and the stiffness against stretching is 194 GPa. A shear thickness vibration's k² is up to 0.2%, with the normal along (x, y, z) = (−0.87, −0.09, 0.49). Its motion is along (x, y, z) = (0.59, −0.09, 0.80), with an e of 0.18 C/m² in size and a stiffness at zero field of 74.4 GPa. The static permittivity along that normal is 22.1.", "In a film that its substrate holds in the plane, the transverse coefficient e₃₁,f, which is the charge on its faces for a stretch in the plane, is up to 0.24 C/m² in size, with the film's normal along (x, y, z) = (−0.57, −0.30, 0.77). With that normal, e₃₁,f is −0.24 C/m² for a stretch along (x, y, z) = (0.72, −0.63, 0.29), against −0.07 for one across that. Of the −0.24, −0.44 comes from the electrons with the atoms held, and +0.20 from the atoms' shifts, to which the vibration at 260 cm⁻¹ (71% Fe and 24% Ge, by kinetic energy) gives +0.10. The harvesting figure e₃₁,f²/ε is up to 0.31 GPa, with the normal along (x, y, z) = (−0.57, −0.33, 0.76), where the film's relative permittivity is 21.5.", "In size, the largest longitudinal d is 1.6 pC/N, along (x, y, z) = (−0.98, 0.18, 0.00). The largest voltage coefficient g of a plate with electrodes on its faces, which is d over the free crystal's permittivity, both along its normal, is 8.7 mV m/N, along (x, y, z) = (0.99, −0.15, 0.03). The largest shear coefficient of any cut is 2.7 pC/N in size, with the field along (x, y, z) = (−0.78, 0.21, 0.59), and the shear in a plane that contains the field. The hydrostatic coefficient, which is the polarisation that an equal pressure on all sides gives, is 1.5 pC/N in size.", "The electrons' and the atoms' parts largely cancel, so e and the figures that follow from it are rough.", "A run warned that its k-mesh is coarse for the Berry phase, since the states at two neighbouring points overlap by only 0.78. So e and the figures that follow from it may be off, by an amount that we haven't tested.", "The remaining notes are on the crystal's structure and ground state.", "At its size, the gap in r²SCAN is typically 20 to 40% too narrow, by our tests, and can be under half the real one."]}, "run_times": {"this_property": ["r²SCAN DFPT Γ-point phonons, permittivity and Born charges with their ground state (9 atoms, 150 k-points, further k-points of its own for the field's response): 3.0 min on 16 vCPUs (Intel Xeon).", "r²SCAN single point with Berry-phase polarisation, 13 runs (9 atoms, 252 k-points): 16 to 33 s each on 16 vCPUs (Intel Xeon), summing to 4.5 min.", "Together these used 2.0 vCPU-hours."]}}